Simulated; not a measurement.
{"formula": "Ta2NiRuSn2", "space_group": "I-42d", "property": "infrared spectrum", "method": {"name": "r²SCAN, from the harmonic vibrations at Γ and the Born charges", "program": "dft", "known_error": "In our tests of r²SCAN on 200 measured infrared and Raman lines of 41 crystals, half of the frequencies were within 1.6% and nine in ten within 7%, soft ones worst, but no intensity was compared with a measurement."}, "notes": ["By symmetry, the optical modes are 2A1 + 4B1, seen in Raman spectra alone; 5B2 + 9E, seen in both Raman and infrared spectra; and 4A2, seen in neither.", "The lines are at their harmonic, transverse frequencies. Stability away from Γ wasn't calculated. Intensities are areas, averaged over directions and for a mole of the formula as it's written. A relative one has the largest as 100, and is null where symmetry forbids the line. Brackets give the direction of the field that is absorbed. Only the main shares of the kinetic energy are given.", "The values leave out spin–orbit coupling.", "The remaining notes are on the crystal's structure and ground state.", "In an intermetallic compound, boride, carbide or silicide of a transition metal, the gap in r²SCAN can be too wide as well as too narrow."], "structure": {"cell": {"a": 6.077, "c": 12.111}, "sites": [["Ta", "8d", 0.2524, 0.25, 0.125], ["Ni", "4a", 0, 0, 0], ["Ru", "4b", 0, 0, 0.5], ["Sn", "8d", 0.7621, 0.25, 0.125]], "relaxed_in": "r²SCAN", "starting_structure": "a calculated one from the Open Quantum Materials Database"}, "values": {"infrared_active_lines": 14, "strongest_line_cm-1": 237, "its_intensity_km_per_mol": 1661, "total_intensity_km_per_mol": 3068, "highest_polar_longitudinal_frequency_cm-1": 277, "lines": [{"frequency_cm-1": 84, "symmetry": "A2", "relative_intensity": null, "raman_active": false, "kinetic_energy": "Ta 63%, Sn 37%"}, {"frequency_cm-1": 99, "symmetry": "B2 (∥ c)", "relative_intensity": 0, "raman_active": true, "kinetic_energy": "Ta 50%, Sn 44%"}, {"frequency_cm-1": 101, "symmetry": "E (⊥ c)", "relative_intensity": 0, "raman_active": true, "kinetic_energy": "Ta 52%, Sn 41%"}, {"frequency_cm-1": 102, "symmetry": "B1", "relative_intensity": null, "raman_active": true, "kinetic_energy": "Ta 57%, Sn 40%"}, {"frequency_cm-1": 109, "symmetry": "A1", "relative_intensity": null, "raman_active": true, "kinetic_energy": "Ta 60%, Sn 40%"}, {"frequency_cm-1": 121, "symmetry": "A2", "relative_intensity": null, "raman_active": false, "kinetic_energy": "Ta 59%, Sn 41%"}, {"frequency_cm-1": 139, "symmetry": "E (⊥ c)", "relative_intensity": 0, "raman_active": true, "kinetic_energy": "Ta 77%, Sn 20%"}, {"frequency_cm-1": 144, "symmetry": "E (⊥ c)", "relative_intensity": 0, "raman_active": true, "kinetic_energy": "Sn 66%, Ta 18%"}, {"frequency_cm-1": 153, "symmetry": "B2 (∥ c)", "relative_intensity": 0, "raman_active": true, "kinetic_energy": "Ta 43%, Sn 24%, Ru 17%"}, {"frequency_cm-1": 156, "symmetry": "B1", "relative_intensity": null, "raman_active": true, "kinetic_energy": "Ta 36%, Sn 29%, Ru 19%"}, {"frequency_cm-1": 157, "symmetry": "E (⊥ c)", "relative_intensity": 0, "raman_active": true, "kinetic_energy": "Ta 48%, Sn 24%, Ru 17%"}, {"frequency_cm-1": 170, "symmetry": "E (⊥ c)", "relative_intensity": 12, "raman_active": true, "kinetic_energy": "Sn 50%, Ta 46%"}, {"frequency_cm-1": 171, "symmetry": "B2 (∥ c)", "relative_intensity": 7, "raman_active": true, "kinetic_energy": "Sn 48%, Ta 46%"}, {"frequency_cm-1": 193, "symmetry": "A2", "relative_intensity": null, "raman_active": false, "kinetic_energy": "Sn 63%, Ta 37%"}, {"frequency_cm-1": 203, "symmetry": "A1", "relative_intensity": null, "raman_active": true, "kinetic_energy": "Sn 60%, Ta 40%"}, {"frequency_cm-1": 211, "symmetry": "A2", "relative_intensity": null, "raman_active": false, "kinetic_energy": "Sn 60%, Ta 40%"}, {"frequency_cm-1": 220, "symmetry": "E (⊥ c)", "relative_intensity": 4, "raman_active": true, "kinetic_energy": "Ru 59%, Ni 38%"}, {"frequency_cm-1": 230, "symmetry": "E (⊥ c)", "relative_intensity": 1, "raman_active": true, "kinetic_energy": "Ni 43%, Sn 30%, Ru 22%"}, {"frequency_cm-1": 233, "symmetry": "B2 (∥ c)", "relative_intensity": 29, "raman_active": true, "kinetic_energy": "Ru 60%, Sn 31%"}, {"frequency_cm-1": 236, "symmetry": "B1", "relative_intensity": null, "raman_active": true, "kinetic_energy": "Ni 32%, Sn 31%, Ru 30%"}, {"frequency_cm-1": 237, "symmetry": "E (⊥ c)", "relative_intensity": 100, "raman_active": true, "kinetic_energy": "Ni 55%, Ru 22%, Sn 19%"}, {"frequency_cm-1": 239, "symmetry": "B2 (∥ c)", "relative_intensity": 27, "raman_active": true, "kinetic_energy": "Ni 73%, Sn 22%"}, {"frequency_cm-1": 250, "symmetry": "E (⊥ c)", "relative_intensity": 5, "raman_active": true, "kinetic_energy": "Ru 49%, Ni 32%, Sn 18%"}, {"frequency_cm-1": 256, "symmetry": "B1", "relative_intensity": null, "raman_active": true, "kinetic_energy": "Ni 50%, Ru 49%"}]}, "ground_state": {"method": "r²SCAN", "program": "dft", "energy_above_hull_meV_per_atom": 0, "magnetic_order": "none"}, "notes_on_the_results": {"notes": ["The Born charges, as means over directions and each element's atoms, are 4.14 for Ta, −4.46 for Ni, −6.94 for Ru and 1.56 for Sn."]}, "run_times": {"this_property": ["r²SCAN DFPT Γ-point phonons, permittivity and Born charges with their ground state (12 atoms, 200 k-points, further k-points of its own for the field's response): 2.8 min on 16 vCPUs (Intel Xeon)."]}}